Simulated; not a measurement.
{"formula": "Co2VSe4", "space_group": "C2/m", "property": "band gap", "method": {"name": "HSE06, without phonons or spin–orbit coupling", "program": "dft", "known_error": "In our tests HSE06 left no gap in two magnets that are measured to have one of about 1 eV or more."}, "notes": ["The calculation keeps the crystal's symmetry, so it could miss a gap that needs orbitals or charges to order, or atoms to pair.", "The remaining notes are on the crystal's structure and ground state.", "Without a U, r²SCAN can turn an insulating sulfide or selenide with moments into a metal, as r²SCAN did GaV₄S₈ in our tests, though most such metals had no gap in HSE06 either.", "r²SCAN can give a metal moments that are too large, or that the real one lacks, and can choose the wrong order."], "structure": {"cell": {"a": 12.568, "b": 3.609, "c": 6.251, "beta": 119.83}, "sites": [["Co", "4i", 0.2537, 0, 0.2667], ["V", "2a", 0, 0, 0], ["Se", "4i", 0.1344, 0, 0.4656], ["Se", "4i", 0.3661, 0, 0.0366]], "relaxed_in": "r²SCAN", "starting_structure": "a calculated one from the Materials Project"}, "values": {"band_gap_eV": 0.0}, "ground_state": {"method": "r²SCAN", "program": "dft", "energy_above_hull_meV_per_atom": 40, "band_gap_eV": 0.0, "magnetic_order": "ferromagnetic"}, "notes_on_the_results": {"notes": ["It isn't counted as a half-metal in HSE06: the minority spin has a gap of 1.61 eV, but the Fermi level lies at or beyond its lower edge."]}, "run_times": {"this_property": ["HSE06 single point with band energies, 2 runs (7 atoms, 135 k-points, bands at 13 k-points, spin-polarised): 61 s to 1.8 min each on 16 vCPUs (AMD EPYC).", "PBEsol+U single point, 6 runs (7 atoms, 30 k-points, spin-polarised): 7 to 10 s each on 4 vCPUs (AMD EPYC), summing to 49 s.", "PBEsol+U search for the lowest filling of the orbitals (7 atoms, 30 k-points, spin-polarised, light settings): 36 s on 4 vCPUs (AMD EPYC).", "Together these used 51 vCPU-minutes."]}}